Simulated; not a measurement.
{"material": "amorphous Zr₉₁Ti₉ oxide", "family": "amorphous high-κ oxides", "design": {"base": "Zr", "second": "Ti", "second_percent": 9, "third": null, "third_percent": 0, "fourth": null, "fourth_percent": 0, "nitrogen": 0}, "nominal_atomic_percent": {"O": 66.67, "Ti": 3.0, "Zr": 30.33}, "method": "One cell of this glass, which learned potentials quenched from the melt and DFT then relaxed. One cell's values scatter about the glass's. Springs kept the hot anions from pairing. So fast a quench leaves more disorder than a real glass has, and the composition may really crystallise or unmix. VASP then calculated the cells in r²SCAN+rVV10 at one k-point, without spin. A cell counts as relaxed if no force is over 0.15 eV/Å. A learned potential proposes how the ions follow a strain or a field, and directions in which it slides are pinned. That can leave one cell's modulus a fifth too high. The moduli are Voigt's averages, an upper bound. Neighbours are counted within 1.32 times the cation's usual distance to its three nearest anions, and their means are over the cations. The mean bond length averages each kind of bond's median. The formation energy is from the elements' crystals and molecules, whose runs had their own cutoff and k-meshes, with no correction. The electrons' responses are plain r²SCAN's. The spectrum is of independent electrons on a finer mesh, with the empty bands raised by HSE06's shift. Tauc's line is fitted where α is 30,000 to 200,000 per cm, and no gap is given where it ends well below the cells' lowest transitions. The index is at 633 nm, from ε∞ in a finite field, with that spectrum's dispersion.", "check_against_measurements": {"summary": "Against measurements on dense films and bulk glasses of oxides and oxynitrides, this method's mean error, and its root-mean-square error in a change, were: density 1% low and 5% (45 cases); Young's modulus 18% low and 21% (29 cases); index 1% high and 3% (34 cases); dielectric constant κ 3% low and 37% (76 cases); Tauc gap 13% low and 23% (31 cases, and 1 with no value). Over amorphous materials of all sorts, they were 1% high and 2% for 50 bond lengths, and 1% high and 13% for 53 coordination numbers. No formation energy or thermal conductivity was compared.", "properties": {"density": {"bar": "met", "least_change_taken_as_resolved": "12%"}, "Young's modulus": {"bar": "missed, with an error in a change of 21% (23% among films), against a bar of 11% and 64% for predicting no change", "least_change_taken_as_resolved": "26%"}, "refractive index": {"bar": "missed, with an error in a change of 4.1% among films, against a bar of 3.5% and 19% for predicting no change", "least_change_taken_as_resolved": "7%"}, "dielectric constant κ": {"bar": "missed, with an error in a change of 37% (45% among films), against a bar of 15% and 90% for predicting no change", "least_change_taken_as_resolved": "57%"}, "Tauc gap": {"bar": "missed, with an error in a change of 23%, against a bar of 9% and 39% for predicting no change", "least_change_taken_as_resolved": "26%"}, "mean bond length": {"bar": "missed, with an error in a change of 2.7% among films, against a bar of 2% and 22% for predicting no change", "least_change_taken_as_resolved": "4%"}, "mean coordination number": {"bar": "missed, with an error in a change of 13% (15% among films), against a bar of 10% and 69% for predicting no change", "least_change_taken_as_resolved": "17%"}}}, "known_limit": "In the comparison with measurements, five of nine films with much La or Zr had a calculated κ of 1.6 to 1.8 times the measured one, though two of LaLuO₃ had a third too little. So a rise in κ that comes from adding either may not be real.", "atoms_in_the_cell": {"O": 66, "Ti": 3, "Zr": 30}, "density_g_per_cm3": 5.591, "youngs_modulus_gpa": 145.715, "mean_coordination": 6.727, "mean_bond_length_angstrom": 2.137, "formation_energy_ev_per_atom": -3.638, "bulk_modulus_gpa": 112.238, "shear_modulus_gpa": 56.759, "failures": [], "structure_from_the_learned_potential": {"cubic_cell_side_angstrom": 10.566, "positions_angstrom": {"O": [[0.112, 9.853, 6.84], [10.007, 5.013, 8.304], [6.423, 3.01, 4.973], [7.204, 4.227, 2.422], [5.107, 1.451, 2.872], [10.529, 7.737, 8.828], [10.346, 4.997, 2.432], [5.734, 6.87, 3.461], [8.646, 1.398, 5.418], [3.473, 0.018, 0.481], [8.439, 9.749, 0.067], [0.674, 5.176, 10.476], [9.938, 3.26, 6.671], [5.642, 6.632, 8.574], [7.956, 6.684, 9.024], [0.969, 2.954, 8.586], [9.123, 9.212, 3.248], [4.76, 4.392, 3.003], [2.809, 7.706, 8.205], [9.856, 7.255, 0.758], [8.55, 8.388, 6.083], [8.166, 6.48, 3.942], [9.578, 1.071, 8.277], [7.217, 9.217, 8.137], [6.535, 2.106, 0.04], [2.633, 10.496, 2.949], [2.852, 6.056, 3.26], [2.443, 2.501, 3.633], [7.734, 1.576, 2.436], [0.38, 10.32, 1.503], [7.34, 5.379, 6.26], [2.764, 10.182, 7.03], [6.742, 10.483, 5.873], [1.697, 8.092, 0.724], [1.322, 2.608, 0.54], [2.477, 5.13, 8.429], [8.592, 4.529, 10.49], [5.585, 1.331, 7.949], [0.161, 6.422, 6.257], [10.339, 2.366, 2.774], [6.875, 7.501, 1.1], [1.456, 1.775, 6.143], [4.31, 1.405, 5.795], [3.212, 2.0, 8.625], [3.109, 3.889, 6.377], [4.297, 9.647, 4.825], [8.91, 3.982, 4.438], [7.69, 3.374, 8.282], [4.552, 7.794, 0.143], [4.751, 5.486, 5.328], [0.46, 7.218, 3.317], [6.03, 10.294, 0.541], [6.404, 9.743, 3.176], [5.31, 7.879, 6.364], [9.15, 2.025, 0.314], [1.309, 10.029, 9.414], [2.678, 6.631, 5.983], [5.658, 4.954, 0.44], [4.748, 9.651, 8.921], [0.588, 0.494, 4.199], [0.986, 4.338, 4.899], [3.005, 5.397, 0.806], [4.051, 2.746, 0.404], [3.887, 8.194, 2.581], [5.138, 4.131, 8.059], [1.855, 8.822, 4.929]], "Ti": [[9.792, 6.226, 9.671], [7.787, 0.842, 0.75], [4.283, 2.603, 7.249]], "Zr": [[1.455, 1.455, 2.084], [5.587, 3.1, 1.694], [3.91, 7.588, 4.597], [9.024, 3.61, 1.851], [6.54, 5.105, 4.224], [1.03, 4.558, 7.029], [7.234, 7.33, 7.067], [1.148, 0.874, 7.938], [2.436, 3.844, 10.063], [9.542, 3.068, 9.107], [4.826, 1.097, 9.857], [10.045, 5.814, 4.38], [1.212, 6.259, 1.552], [4.507, 10.054, 2.238], [7.54, 8.099, 2.871], [6.71, 4.949, 9.347], [4.607, 6.38, 1.662], [2.996, 8.829, 9.854], [3.103, 4.328, 4.34], [0.517, 9.242, 3.266], [6.425, 8.531, 9.984], [2.597, 0.378, 5.018], [1.284, 8.095, 6.87], [10.389, 9.06, 10.517], [10.517, 2.373, 4.802], [6.687, 1.037, 4.206], [4.071, 5.925, 7.372], [7.959, 3.369, 6.284], [4.996, 10.059, 6.853], [8.643, 10.254, 6.854]]}}, "structure_relaxed_by_dft": {"cubic_cell_side_angstrom": 10.534, "positions_angstrom": {"O": [[0.153, 9.83, 6.801], [10.009, 4.961, 8.311], [6.397, 3.043, 4.989], [7.156, 4.32, 2.394], [4.975, 1.411, 2.878], [10.502, 7.745, 8.822], [10.334, 4.987, 2.421], [5.726, 6.883, 3.45], [8.599, 1.392, 5.424], [3.395, 0.015, 0.486], [8.313, 9.667, 0.171], [0.741, 5.269, 10.431], [9.927, 3.231, 6.639], [5.643, 6.638, 8.589], [7.965, 6.638, 8.964], [1.008, 2.93, 8.523], [9.221, 9.153, 3.074], [4.745, 4.375, 3.011], [2.782, 7.703, 8.179], [9.749, 7.255, 0.757], [8.561, 8.368, 6.073], [8.158, 6.507, 3.918], [9.584, 1.031, 8.294], [7.197, 9.186, 8.126], [6.435, 2.073, 0.045], [2.595, 10.44, 2.887], [2.837, 6.032, 3.288], [2.422, 2.468, 3.614], [7.515, 1.739, 2.464], [0.369, 10.404, 1.423], [7.358, 5.376, 6.241], [2.826, 10.216, 6.964], [6.727, 10.397, 5.876], [1.604, 8.152, 0.851], [1.107, 2.703, 0.473], [2.519, 5.098, 8.413], [8.613, 4.508, 10.49], [5.581, 1.296, 7.934], [0.138, 6.394, 6.264], [10.305, 2.336, 2.749], [6.764, 7.372, 1.065], [1.48, 1.778, 6.089], [4.438, 1.405, 5.696], [3.249, 2.042, 8.589], [3.134, 3.833, 6.355], [4.361, 9.654, 4.707], [8.873, 3.968, 4.386], [7.724, 3.343, 8.293], [4.483, 7.754, 0.141], [4.74, 5.494, 5.319], [0.494, 7.192, 3.359], [5.935, 10.243, 0.543], [6.486, 9.748, 3.089], [5.265, 7.857, 6.365], [9.001, 1.965, 0.353], [1.298, 10.003, 9.373], [2.643, 6.564, 5.98], [5.607, 4.848, 0.397], [4.679, 9.611, 8.908], [0.591, 0.441, 4.18], [0.985, 4.309, 4.882], [3.017, 5.378, 0.846], [3.918, 2.684, 0.516], [3.842, 8.14, 2.555], [5.194, 4.127, 7.986], [1.939, 8.787, 4.904]], "Ti": [[9.794, 6.213, 9.658], [7.669, 0.818, 0.842], [4.361, 2.606, 7.208]], "Zr": [[1.479, 1.497, 1.981], [5.577, 3.063, 1.725], [3.889, 7.553, 4.57], [8.97, 3.601, 1.886], [6.533, 5.118, 4.214], [1.053, 4.506, 7.009], [7.243, 7.313, 7.051], [1.199, 0.855, 7.881], [2.424, 3.853, 10.056], [9.576, 3.009, 9.139], [4.749, 1.085, 9.835], [10.017, 5.797, 4.381], [1.24, 6.248, 1.609], [4.507, 9.984, 2.228], [7.611, 8.091, 2.755], [6.739, 4.915, 9.33], [4.672, 6.35, 1.648], [2.934, 8.788, 9.87], [3.1, 4.3, 4.337], [0.672, 9.211, 3.16], [6.351, 8.476, 9.935], [2.643, 0.423, 4.933], [1.258, 8.041, 6.835], [10.29, 9.076, 10.502], [10.477, 2.316, 4.769], [6.483, 1.044, 4.286], [4.079, 5.938, 7.356], [7.961, 3.372, 6.283], [4.974, 9.99, 6.839], [8.637, 10.238, 6.842]]}}, "run_times": ["melt and quench on the learned potential PET-MAD-S 1.6 (with VASP's single points, to correct its pressure), 6 runs (99 atoms): 4,613 to 10,746 s each on 4 vCPUs (AMD EPYC, Intel Xeon).", "r²SCAN+rVV10 relaxation in VASP, 6 runs (99 atoms): 344 to 1,028 s each on 16 vCPUs (AMD EPYC, Intel Xeon).", "r²SCAN response to a field in VASP, 4 runs (99 atoms): 1,100 to 2,241 s each on 16 vCPUs (AMD EPYC, Intel Xeon).", "r²SCAN+rVV10 force constants in VASP, 4 runs (99 atoms): 527 to 772 s each on 16 vCPUs (AMD EPYC, Intel Xeon).", "r²SCAN+rVV10 elastic constants in VASP, 6 runs (99 atoms): 901 to 1,405 s each on 16 vCPUs (AMD EPYC, Intel Xeon).", "HSE06 levels in VASP, 4 runs (99 atoms): 194 to 320 s each on 16 vCPUs (AMD EPYC, Intel Xeon).", "r²SCAN optical spectrum in VASP, 4 runs (99 atoms): 689 to 782 s each on 16 vCPUs (AMD EPYC, Intel Xeon)."]}